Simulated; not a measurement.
{"formula": "FrK5Cl6", "space_group": "C2/m", "property": "band gap", "method": {"name": "HSE06, without phonons or spin–orbit coupling, but for the values that name the coupling", "program": "dft"}, "notes": ["The change that spin–orbit coupling makes to the gap is from HSE06 made self-consistent with it.", "Coordinates of k are in the reciprocal axes of the conventional cell.", "The remaining notes are on the crystal's structure and ground state.", "Nearly all the compounds of Fr from which the hull is built are copies of like elements' compounds, so a missing competing phase is likelier than usual."], "values": {"band_gap_eV": 6.23, "gap_type": "indirect, but nearly direct", "valence_top_at": "zone-boundary point k = (0, 1, 0.5)", "conduction_bottom_at": "Γ", "least_direct_gap_eV": 6.25, "least_direct_gap_at": "Γ", "band_gap_with_spin_orbit_eV": 6.12, "gap_type_with_spin_orbit": "direct, or nearly so", "least_direct_gap_with_spin_orbit_eV": 6.12}, "structure": {"cell": {"a": 7.847, "b": 13.566, "c": 7.822, "beta": 109.67}, "sites": [["Fr", "2a", 0, 0, 0], ["K", "2d", 0, 0.5, 0.5], ["K", "4g", 0, 0.3324, 0], ["K", "4h", 0, 0.1619, 0.5], ["Cl", "4i", 0.2678, 0, 0.7379], ["Cl", "8j", 0.234, 0.3218, 0.7386]], "relaxed_in": "r²SCAN+rVV10", "starting_structure": "a guess, made by putting other elements into another crystal's structure, with its cell estimated from like compounds, by learned potentials and a fit to DFT's volumes"}, "ground_state": {"method": "r²SCAN+rVV10", "program": "dft", "energy_above_hull_meV_per_atom": 29, "band_gap_eV": 5.45, "band_gap_with_spin_orbit_eV": 5.36, "magnetic_order": "none"}, "notes_on_the_results": {"on_the_method": {"known_error": "In our tests on 19 halides to which it gave over 6 eV, HSE06 was 2 eV narrower than the measured gap on average."}}, "run_times": {"this_property": ["HSE06 single point with band energies, 2 runs (12 atoms): 7 s (12 k-points, bands at 1 k-point) and 10 s (18 k-points, bands at 4 k-points) on 16 vCPUs (AMD EPYC).", "HSE06+SOC single point with band energies (12 atoms, 12 k-points, bands at 1 k-point): 4.0 min on 32 vCPUs (Intel Xeon).", "Together these used 2.2 vCPU-hours."]}}